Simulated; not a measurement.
{"formula": "LaMnSe3", "space_group": "Pnma", "property": "orbital make-up of the electronic states", "method": {"name": "r²SCAN, with Löwdin's projections of the states", "program": "our DFT code", "known_error": "In our tests on 61 crystals, our DFT code and VASP agreed within 0.05 eV on a centre and 1 point on a share nine times in ten, but another choice of orbitals often changes a share by 10 to 60% of itself, and typically moves a centre by 0.1 eV, or by 0.3 for an early metal's d and 0.7 for a metal's p."}, "notes": ["Our DFT code projects the states on free atoms' orbitals, made orthogonal by Löwdin's method, and our own script averages over energy, so counts and shares are approximate.", "A shell's centre is the mean energy of the middle 80% of its filled states, over all its element's atoms, and its marks are the means around their 10% and 90% points. Its count includes its share of the bonds, so a formally empty shell has one too.", "Energies are from the Fermi level, and states are counted down to −12 eV, or −17 for La 5d and Se 4p. A shell may have gaps between its marks, so its centre is a mean and needn't be a level. Weight in a distant band can pull a mark far out, and the centre too.", "Densities of states are of both spins, and are converged to about 5%, except beside narrow peaks and in dips. Those at the Fermi level are averaged over about 0.1 eV, so beside a steep edge they take in its tail.", "The rest of the states lies in shells that aren't named, such as most elements' outer s, or in no orbital, as between the atoms. Most metals' empty p shells aren't projected on, so their neighbours' counts and shares take in part of that weight.", "The d shell of La is wide enough to take in part of the neighbours' states, so its weight in the filled states and at the Fermi level can be too high.", "The f shell of La is empty in the free atom, so its count is mixed in from other states, and its weight in the filled states and at the Fermi level depends much on the projection.", "These states are calculated without spin–orbit coupling, which would split Se 4p.", "The remaining notes are on the crystal's structure and ground state.", "Without a U, r²SCAN can turn an insulating sulfide or selenide with moments into a metal, as r²SCAN did GaV₄S₈ in our tests, though most such metals had no gap in HSE06 either.", "r²SCAN can give a metal moments that are too large, or that the real one lacks, and can choose the wrong order."], "structure": {"cell": {"a": 8.207, "b": 4.077, "c": 13.888}, "sites": [["La", "4c", 0.095, 0.25, 0.1712], ["Mn", "4c", 0.3411, 0.25, 0.946], ["Se", "4c", 0.1917, 0.25, 0.7863], ["Se", "4c", 0.3461, 0.25, 0.5055], ["Se", "4c", 0.4808, 0.25, 0.1105]], "relaxed_in": "r²SCAN", "starting_structure": "a calculated one from the Open Quantum Materials Database"}, "values": {"filled_shells": {"La 5d": {"electrons_per_atom": 1.8, "centre_eV": null, "lower_mark_eV": null, "upper_mark_eV": -1.5}, "La 4f": {"electrons_per_atom": 0.2, "centre_eV": -2.02, "lower_mark_eV": -3.8, "upper_mark_eV": -0.6}, "Mn 3d": {"electrons_per_atom": 5.3, "centre_eV": -3.44, "lower_mark_eV": -4.6, "upper_mark_eV": -1.6}, "Se 4p": {"electrons_per_atom": 4.6, "centre_eV": -2.94, "lower_mark_eV": -4.8, "upper_mark_eV": -1.1}}, "states_at_the_fermi_level_per_eV_per_atom": 0.31, "mean_states_per_eV_per_atom_in_ranges_from_the_fermi_level": {"−1.5 to 0 eV": 0.39, "−0.3 to 0 eV": 0.32, "0 to 0.3 eV": 0.33, "0 to 1.5 eV": 0.21}, "shares_at_the_fermi_level_percent": {"Se 4p": 64, "Mn 3d": 21, "La 5d": 8, "La 4f": 3, "the rest": 4}, "states_at_the_fermi_level_per_eV_per_atom_of_its_element": {"La 5d": 0.12, "La 4f": 0.041, "Mn 3d": 0.33, "Se 4p": 0.33}}, "ground_state": {"method": "r²SCAN", "program": "our DFT code", "energy_above_hull_meV_per_atom": 42, "magnetic_order": "ferromagnetic"}, "notes_on_the_results": {"notes": ["Part of La 5d lies far down, among the s bands, which pull its lower mark down to −12.0 eV, and can pull its centre too, which comes out at −3.89 eV, so neither is given as a value.", "Within 1.5 eV of the Fermi level the density of states, per eV and atom and averaged over about 0.1 eV, is highest (0.67) at the upper end of that range. Within 1.5 eV of the Fermi level it is lowest (0.037) at +0.85 eV."]}, "run_times": {"this_property": ["Our DFT code, r²SCAN single point with density of states (20 atoms, 135 k-points, 640-point k-mesh for the density of states, spin-polarised): 3.9 min on 16 vCPUs (AMD EPYC)."]}}